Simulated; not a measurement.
{"formula": "KLi6SbO6", "space_group": "R-3m", "property": "electric field gradients and quadrupole couplings", "method": {"name": "r²SCAN", "program": "dft", "known_error": "In our tests on 74 crystals, 83 quadrupole couplings of various elements lay typically 10% from the measured ones, and within 25% four times in five, though small ones can be far off."}, "notes": ["The gradients are for atoms at rest. Vzz is the tensor's principal value of largest size. A coupling is the size of eQVzz/h, for the isotope's tabulated quadrupole moment Q (Stone, IAEA, INDC(NDS)-0833, 2021).", "Spin–orbit coupling is left out, which can move the gradients at and beside Sb. In our tests it moved some heavy elements' by next to nothing, and Bi's in Bi₂Se₃ by over half.", "The remaining notes are on the crystal's structure and ground state.", "The gap in r²SCAN is typically 20 to 30% too narrow, by our tests."], "structure": {"cell": {"a": 8.23, "c": 7.139}, "sites": [["K", "3a", 0, 0, 0], ["Li", "18g", 0.3435, 0, 0.5], ["Sb", "3b", 0, 0, 0.5], ["O", "18h", 0.1182, 0.8818, 0.655]], "relaxed_in": "r²SCAN", "starting_structure": "a calculated one, made by putting other elements into a structure from the Materials Project or the Crystallography Open Database and relaxing it with the learned potential PET-OMat"}, "values": {"sites": {"K": {"Vzz_1e21_V_per_m2": -2.27, "asymmetry": 0.0, "isotope": "39K", "quadrupole_coupling_size_MHz": 3.31, "highest_NQR_line_MHz": 1.66}, "Li": {"Vzz_1e21_V_per_m2": 0.21, "asymmetry": 0.29, "isotope": "7Li", "quadrupole_coupling_size_MHz": 0.208, "highest_NQR_line_MHz": 0.105}, "Sb": {"Vzz_1e21_V_per_m2": 3.1, "asymmetry": 0.0, "Vzz_axis": "along c", "isotope": "121Sb", "quadrupole_coupling_size_MHz": 40.7, "highest_NQR_line_MHz": 12.2}, "O": {"Vzz_1e21_V_per_m2": 7.92, "asymmetry": 0.18, "isotope": "17O", "quadrupole_coupling_size_MHz": 4.9, "highest_NQR_line_MHz": 1.46}}}, "ground_state": {"method": "r²SCAN", "program": "dft", "energy_above_hull_meV_per_atom": 0, "magnetic_order": "none"}, "notes_on_the_results": {"notes": ["By Löwdin's projections, Sb's p orbital along the axis of Vzz holds 0.61 electrons, and the two across it 0.62 each on average. These counts move charge from anions to cations, so they compare only between sites with like neighbours, and to about 0.03 electron. In our tests an imbalance of under 0.2 electron followed the gradient poorly."]}, "run_times": {"this_property": ["r²SCAN single point with electric field gradients (14 atoms, 7×7×7 k-mesh): 12 s on 4 vCPUs (Intel Xeon).", "r²SCAN single point (14 atoms, 7×7×7 k-mesh): 15 s on 4 vCPUs (Intel Xeon).", "Together these used 1.8 vCPU-minutes."]}}